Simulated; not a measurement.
{"formula": "BaVOF4", "space_group": "Fdd2", "property": "dielectric response", "method": {"name": "r²SCAN+U (U = 1 eV on V) finite displacements for the vibrations and the Born charges, by forces and Berry phases, and HSE06 perturbation theory for the electronic permittivity, at 0 K, in its magnetic order", "program": "dft", "known_error": "In our tests of this method on magnetic insulators in which HSE06 gave a value, most of them with a U, the electronic permittivity was typically 5% from the measured one (12 crystals, whose mean errors reached 10%), and the static one typically 7% (15, many measured at room temperature, whose mean errors reached 21%)."}, "notes": ["Perturbation theory here doesn't take r²SCAN with spin, so the electronic permittivity is HSE06's, on the same structure.", "The indices and the reflectance, at normal incidence, hold well below the gap and above the vibrations, and the polarisability is by Clausius and Mossotti's relation. A single permittivity is a mean over directions, and the single index and the reflectance follow from the mean electronic permittivity. The principal indices are listed lowest first, and the birefringence is their spread.", "Tensors have x along a and y in the plane of a and b, and a Born tensor is that of the atom at its site's listed position, with a row for each direction of the field. An element's sites are numbered in the structure's order.", "The listed frequencies are harmonic, at Γ and transverse, with each degenerate set given once. Stability away from Γ wasn't calculated.", "The static permittivity is for a cell that keeps its shape, so it leaves out any part from a piezoelectric strain.", "The remaining notes are on the crystal's structure and ground state.", "A real form can lie above another if it is made at high pressure or temperature. DFT can also misrank two forms, as r²SCAN puts rutile above anatase, and hcp Co above bcc.", "In our tests on five chlorides and bromides, the gap in r²SCAN with a U was up to 1.5 eV too narrow. We have tested no fluoride, whose gap may be several eV too narrow.", "r²SCAN+U can choose the wrong magnetic order, or give one to a crystal that really has none.", "A U can give moments to a compound with one d electron that really has none, as it does the metal SrVO₃, and VO₂, whose ions really pair."], "caution": "The crystal's structure or ground state is in some doubt; see the notes after the results.", "values": {"static_permittivity": 13.2, "electronic_permittivity": 2.55, "ionic_permittivity": 10.6, "refractive_index": 1.6, "principal_refractive_indices": [1.591, 1.591, 1.613], "birefringence": 0.023, "reflectance_below_the_gap": 0.053, "electronic_polarisability_Å3_per_formula_unit": 8.16, "static_permittivity_tensor": [[9.78, 0, 0], [0, 20.2, 0], [0, 0, 9.58]], "electronic_permittivity_tensor": [[2.6, 0, 0], [0, 2.53, 0], [0, 0, 2.53]], "born_charges_e": [{"site": "Ba", "mean": 2.76, "tensor": [[2.75, -0.08, -0.01], [0.05, 2.73, -0.08], [-0.04, -0.19, 2.81]]}, {"site": "V", "mean": 3.41, "tensor": [[3.42, 0.08, 0.21], [0.25, 3.37, 0.13], [0.23, 0.1, 3.45]]}, {"site": "O", "mean": -1.39, "tensor": [[-1.94, 0.53, 0.23], [0.55, -1.29, -0.18], [0.33, -0.2, -0.93]]}, {"site": "F1", "mean": -1.25, "tensor": [[-1.18, 0.15, -0.15], [0.19, -1.48, 0.55], [-0.18, 0.54, -1.1]]}, {"site": "F2", "mean": -1.2, "tensor": [[-0.81, 0.25, 0.26], [0.13, -1.32, -0.21], [0.16, -0.28, -1.47]]}, {"site": "F3", "mean": -1.17, "tensor": [[-0.83, 0.21, 0.17], [0.37, -1.2, -0.43], [0.27, -0.37, -1.46]]}, {"site": "F4", "mean": -1.17, "tensor": [[-1.39, -0.31, 0.29], [-0.17, -0.81, 0.18], [0.2, 0.19, -1.3]]}], "infrared_active_frequencies_cm-1": [31, 32, 41, 56, 66, 74, 83, 83, 86, 96, 103, 116, 120, 125, 126, 144, 153, 153, 159, 160, 174, 174, 184, 193, 193, 198, 202, 207, 209, 219, 252, 257, 271, 273, 273, 296, 299, 314, 323, 327, 329, 332, 347, 350, 360, 422, 426, 433, 482, 484, 495, 508, 524, 526, 533, 537, 537, 987, 1000, 1009], "permittivity_that_each_adds": [4.02, 0.0, 0.15, 0.27, 0.04, 0.04, 0.53, 0.13, 0.46, 0.73, 0.57, 0.7, 0.58, 0.05, 0.26, 0.02, 0.4, 0.03, 0.02, 0.01, 0.0, 0.06, 0.01, 0.0, 0.01, 0.02, 0.15, 0.01, 0.03, 0.04, 0.09, 0.13, 0.04, 0.0, 0.02, 0.0, 0.0, 0.01, 0.04, 0.01, 0.01, 0.08, 0.07, 0.0, 0.0, 0.0, 0.03, 0.01, 0.03, 0.06, 0.03, 0.2, 0.22, 0.01, 0.0, 0.01, 0.1, 0.02, 0.05, 0.01], "other_optical_frequencies_cm-1": [52, 64, 71, 102, 114, 137, 163, 191, 204, 205, 223, 285, 306, 329, 331, 344, 439, 503, 531, 580, 1011], "highest_polar_longitudinal_frequency_cm-1": 1035}, "structure": {"cell": {"a": 7.869, "b": 27.661, "c": 7.36}, "sites": [["Ba", "16b", 0.0088, 0.1955, 0], ["V", "16b", -0.002, 0.1729, 0.5045], ["O", "16b", 0.0897, 0.4536, 0.8195], ["F", "16b", 0.0172, 0.1186, 0.6775], ["F", "16b", 0.0888, 0.2811, 0.8347], ["F", "16b", 0.083, 0.1376, 0.3018], ["F", "16b", 0.0861, 0.0493, 0.9205]], "relaxed_in": "r²SCAN+U (U = 1 eV on V)", "starting_structure": "a measured one from the Crystallography Open Database"}, "ground_state": {"method": "r²SCAN+U", "program": "dft", "energy_above_hull_meV_per_atom": 15, "magnetic_order": "ferromagnetic", "kind_of_order_is_decided_in_this_method": false}, "notes_on_the_results": {"notes": ["Of the 10.6 that the ions add to the mean permittivity, 4.02 comes from the vibration at 31 cm⁻¹ (kinetic energy 48% Ba and 46% F). The polar vibrations' mean frequency, weighted by what each adds and taken over inverse squares, is 47 cm⁻¹.", "The lowest optical vibration's kinetic energy is 48% Ba and 46% F, and the highest one's 76% O and 23% V.", "For comparison, the crystal was relaxed again and calculated wholly in PBEsol, with a U of 2.4 eV on V. Its volume there is 1.1% smaller. Its gap on the k-mesh is then 2.28 eV. That gives a mean electronic permittivity of 2.83 and no firm static one, with the lowest vibration at 28 cm⁻¹. That relaxation, and any run in PBEsol with phonons or Berry phases, count in this record's times, but not in its values.", "The remaining notes are on the crystal's structure and ground state.", "The crystal lies 15 meV per atom above another structure of this formula, one built by analogy with a form of BaTiOF₄, in space group Pca2_1.", "The magnetic order is undecided, since the lowest states are too close to rank with confidence."]}, "run_times": {"this_property": ["r²SCAN+U finite-difference Γ-point phonons with their ground state (28 atoms, 40 k-points, spin-polarised): 9.6 min on 16 vCPUs (AMD EPYC).", "r²SCAN+U single point with Berry-phase polarisation, 43 runs (28 atoms, 6×6×6 k-mesh, spin-polarised): 57 s to 3.1 min each on 16 vCPUs (AMD EPYC), summing to 91 min.", "HSE06 single point (28 atoms, 15 k-points, spin-polarised): 4.7 min on 16 vCPUs (AMD EPYC).", "HSE06 DFPT permittivity and Born charges with their ground state (28 atoms, 15 k-points, further k-points of its own for the field's response, spin-polarised): 6.3 min on 32 vCPUs (AMD EPYC).", "PBEsol+U single point, 2 runs (28 atoms, 25 k-points, spin-polarised): 39 to 48 s each on 4 vCPUs (AMD EPYC).", "PBEsol+U single point (28 atoms, 96 k-points, spin-polarised): 26 s on 16 vCPUs (AMD EPYC).", "PBEsol+U search for the lowest filling of the orbitals (28 atoms, 9 k-points, spin-polarised, light settings): 44 s on 4 vCPUs (AMD EPYC).", "PBEsol+U relaxation (28 atoms, 25 k-points, spin-polarised, 6 steps): 31 s on 16 vCPUs (AMD EPYC).", "PBEsol+U single point with band energies, 2 runs (28 atoms, 96 k-points, spin-polarised): 83 s (bands at 24 k-points) and 89 s (bands at 42 k-points) on 16 vCPUs (Intel Xeon).", "PBEsol+U DFPT Γ-point phonons, permittivity and Born charges with their ground state (28 atoms, 40 k-points, further k-points of its own for the field's response, spin-polarised): 3.7 min on 16 vCPUs (AMD EPYC).", "Together these used 34 vCPU-hours."]}}